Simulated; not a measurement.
{"what": "The passage of one Zn atom through monolayer 1T-TiS₂ with one S vacancy in the upper face.", "series": ["Metals through monolayer 1T-TiS₂ with one S vacancy in the upper face (the metal changes)", "Zn through openings in monolayer 1T-TiS₂ (the opening changes)", "Zn through sheets with one chalcogen vacancy in the upper face (the sheet changes)"], "method": "Plane-wave PAW DFT in our DFT code, with a smooth cutoff about 360 eV, Gaussian smearing of 0.05 eV, a dipole correction and a search for lower electronic states at each minimum and top. Structures, and every value that names no other method, are from r²SCAN+rVV10 on a shifted 2×2 k-mesh, at its own lattice constant. The values of HSE06+rVV10, rev-vdW-DF2, RPBE are single points at those structures, and not their own minima or saddles. HSE06's rVV10 has our DFT code's own fitted damping. RPBE has no dispersion. Each value under energies includes the change that r²SCAN+rVV10 gave on a shifted 4×4 k-mesh. The periodic cell is neutral, with one guest, and the sheet free-standing, with no substrate, metal film or field. Energies are static, with no zero-point or thermal terms, and with collinear spin and no spin–orbit coupling.", "search": "The learned potential PET-MAD-S 1.6 proposed the structures: it dropped the atom on up to ten spots of each face (or of one, where they're alike) and put it at 16 random places in the sheet, all within 2.6 Å of the defect's middle, and relaxed 14 ways through, of which 2 had their minima relaxed in DFT. The minima and tops given here were then relaxed in r²SCAN+rVV10, with every atom free and the cell fixed, the tops by a climbing elastic band. The atom was also dropped into the widest channel in r²SCAN+rVV10 itself. The path is the lowest over all those hops, which may be joined through copies by symmetry. Hops that looked far lower than the highest weren't climbed. No path was tried on which the atom stays behind in place of one of the sheet's, so a lower route may exist.", "lab_check": "The barriers are unchecked, as we found no measured one for a metal's passage through a known opening. Against related measurements, mostly on supported sheets or bulk crystals, r²SCAN+rVV10 missed two of our marks. Taking a top under the free atom's energy plus 0.3 eV as passable, it gave 4 of 5 reported outcomes (3 of them inferred with DFT's help), but not the only one that was blocked, Au at bilayer silica. For K on graphene it gave a binding 46% (0.46 eV) stronger, and a height just over 7% lower, than those on graphite, against marks of 25% and 7%. It met our marks on 6 bond lengths in graphene's holes (1.2% off on average; 4 are EXAFS fits of N-doped carbon powders) and on adatoms' sites and magnetism (5 of 6 right, but not Co's site).", "known_errors": "The search can miss a lower path or minimum. A second one, with other random starts and twice the effort, moved 5 of 58 random cases' barriers by over 0.1 eV: one down by 0.4 eV (53%), and four up by 8 to 14%. Another learned potential led DFT to a barrier over 0.1 eV lower in 2 of 27 (by 4 to 5%), and to such a deeper minimum in 1 of 28 (by 7% of its binding). Cells about twice as large moved 10 barriers by 0.05 eV on average (1.5% of their mean, but 45% of the smallest), and their binding energies by up to 7%, though the cases that depend most on the k-mesh weren't among them. In 4 cases VASP, on the same structures, differed by up to 0.02 eV in the barrier (at most 8%) and up to 0.13 eV in the binding energy (29% of that one).", "definitions": "A minimum counts if the guest has pulled none of the sheet's atoms from its place and lies within 3.4 Å of the defect's axis, or else only where no other was found. A landing is the lowest such one that an atom dropped from that side relaxed into, which can lie within the sheet, or at which the proposed paths stopped at over 1.9 Å from the middle on that side, if the way from there has the same top. A barrier is the path's top over that landing, so it leaves out the energy to get away again afterwards. The binding energy is the free atom's and the empty sheet's, less that of the deepest minimum that counts, which needn't lie on the path. A height is over the sheet's middle plane, as that lies about the atom. The solid metal is hcp Zn.", "empty_sheet": {"cell": "Ti16S31", "unstrained_lattice_constant_A": 3.411, "faces_are_alike": false, "widest_straight_channel_radius_to_the_nuclei_A": 1.9, "cell_moment_muB": {"r²SCAN+rVV10": 1.98, "HSE06+rVV10": 2.0, "rev-vdW-DF2": 1.12, "RPBE": 1.4}, "work_function_of_the_upper_face_eV": 5.68, "about": "This is the lowest form that was found from starts near the plain cut. One whose atoms have hopped to other sites could be lower.", "largest_move_as_the_opening_relaxed_A": 0.4}, "free_atom_moment_muB": {"r²SCAN+rVV10": 0.0, "HSE06+rVV10": 0.0, "rev-vdW-DF2": 0.0, "RPBE": 0.0}, "outcome": "In r²SCAN+rVV10 the cell's moment is 2 μB at the upper landing and 4 at the top, so the barrier assumes that the spin changes freely on the way.", "energies": {"barrier_from_above_eV": {"r²SCAN+rVV10": 1.54, "HSE06+rVV10": 1.62, "rev-vdW-DF2": 1.84, "RPBE": 1.94}, "barrier_from_below_eV": {"r²SCAN+rVV10": 1.35, "HSE06+rVV10": 1.31, "rev-vdW-DF2": 1.28, "RPBE": 1.56}, "binding_energy_eV": {"r²SCAN+rVV10": 1.11, "HSE06+rVV10": 1.07, "rev-vdW-DF2": 0.91, "RPBE": 0.37}, "top_over_the_free_atom_eV": {"r²SCAN+rVV10": 0.44, "HSE06+rVV10": 0.55, "rev-vdW-DF2": 0.93, "RPBE": 1.57}, "deepest_minimum_over_the_solid_metal_eV": {"r²SCAN+rVV10": 0.58}, "top_over_the_solid_metal_eV": {"r²SCAN+rVV10": 2.13}, "deepest_minimum_over_an_adatom_on_the_perfect_sheet_eV": {"r²SCAN+rVV10": 0.03, "HSE06+rVV10": -0.37, "rev-vdW-DF2": -0.28, "RPBE": -0.13}, "top_over_an_adatom_on_the_perfect_sheet_eV": {"r²SCAN+rVV10": 1.58, "HSE06+rVV10": 1.25, "rev-vdW-DF2": 1.56, "RPBE": 1.81}}, "agreement": {"barrier_from_above": "The 4 functionals span 0.40 eV (26% of r²SCAN+rVV10's value), and agree on the sign.", "binding_energy": "The 4 functionals span 0.74 eV (67% of r²SCAN+rVV10's value), and agree on the sign.", "top_over_the_free_atom": "The 4 functionals span 1.13 eV (257% of r²SCAN+rVV10's value), and agree on the sign."}, "rates": {"about": "log₁₀ of the passages a second of an atom at the upper landing, by Arrhenius's law with an assumed, and not calculated, attempt frequency of 10¹³ per second. It leaves out getting away on the far side, and the atom's leaving by easier ways.", "at_100_C": {"r²SCAN+rVV10": -7.8, "HSE06+rVV10": -8.9, "rev-vdW-DF2": -11.9, "RPBE": -13.2, "spread_in_decades": 5.4}, "at_400_C": {"r²SCAN+rVV10": 1.5, "HSE06+rVV10": 0.9, "rev-vdW-DF2": -0.8, "RPBE": -1.5, "spread_in_decades": 3.0}}, "landing_from_above": {"height_A": 1.7, "nearest_neighbours_A": {"Ti": [2.87, 2.88, 2.88]}, "guest_hirshfeld_moment_muB": 0.01, "guest_bader_charge_e": 0.17, "largest_move_of_a_sheet_atom_A": 0.11, "cell_moment_muB": {"r²SCAN+rVV10": 1.97, "HSE06+rVV10": 2.0, "rev-vdW-DF2": 1.12, "RPBE": 1.3}, "work_function_of_the_upper_face_eV": 5.46}, "landing_from_below": {"height_A": -2.26, "nearest_neighbours_A": {"S": [2.21, 2.21, 2.21]}, "guest_hirshfeld_moment_muB": 0.0, "guest_bader_charge_e": 0.97, "largest_move_of_a_sheet_atom_A": 0.18, "cell_moment_muB": {"r²SCAN+rVV10": 3.88, "HSE06+rVV10": 2.0, "rev-vdW-DF2": 3.0, "RPBE": 3.18}, "about_the_moments": "On so coarse a k-mesh a hybrid can give a sheet with little or no gap a false moment.", "work_function_of_the_upper_face_eV": 5.58}, "top_of_the_path": {"height_A": -0.16, "nearest_neighbours_A": {"S": [2.29, 2.29, 2.3], "Ti": [2.49, 2.49, 2.49]}, "guest_hirshfeld_moment_muB": 0.26, "guest_bader_charge_e": 0.36, "largest_move_of_a_sheet_atom_A": 0.23, "cell_moment_muB": {"r²SCAN+rVV10": 4.0, "HSE06+rVV10": 2.0, "rev-vdW-DF2": 1.68, "RPBE": 3.83}, "about_the_moments": "On so coarse a k-mesh a hybrid can give a sheet with little or no gap a false moment.", "work_function_of_the_upper_face_eV": 5.73, "energy_of_bending_the_sheet_alone_eV": 1.04}, "path": {"about": "From above to below, in r²SCAN+rVV10, without the finer mesh. Energies count from the landing from above, and the images' include the smearing's entropy.", "steps": [{"minimum_eV": 0.0, "height_A": 1.7, "nearest_neighbours_A": {"Ti": [2.87, 2.88, 2.88]}}, {"hop": "climbed", "top_eV": 1.55, "images_height_A": [1.7, 1.11, 0.47, -0.16, -0.91, -1.63, -2.26], "images_eV": [0.0, 0.44, 1.25, 1.57, 1.21, 0.55, 0.22], "images_cell_moment_muB": [2.0, 2.0, 2.0, 2.0, 3.1, 3.1, 3.9]}, {"minimum_eV": 0.23, "height_A": -2.26, "nearest_neighbours_A": {"S": [2.21, 2.21, 2.21]}}], "crosses_this_far_from_the_axis_A": 0.0, "higher_paths_tops_eV": [1.8]}, "structures": {"about": "Cartesian positions in Å, from r²SCAN+rVV10, of the guest and of 24 of the sheet's atoms about its way.", "cell": [[13.645, 0.0, 0.0], [-6.822, 11.817, 0.0], [0.0, 0.0, 17.0]], "empty": ["Ti -1.99 1.11 -0.25", "S -1.68 -0.97 -1.39", "S -1.72 2.87 1.35", "S -3.55 2.06 -1.51", "Ti -0.02 -2.27 -0.25", "S 1.62 -2.92 1.35", "S 0.01 -4.10 -1.51", "Ti 2.00 1.15 -0.21", "S 3.35 0.04 1.37", "S 1.65 -0.95 -1.35", "Ti 0.01 3.92 -0.02", "S 1.71 2.89 1.37", "S 0.00 1.90 -1.35", "S -1.72 4.93 -1.38", "Ti 3.41 -1.94 -0.01", "S 3.41 -3.95 -1.38", "S 5.14 -0.98 -1.38", "S 3.56 2.05 -1.51", "S 1.72 4.94 -1.39", "S -3.34 0.03 1.36", "S -5.14 -0.99 -1.39", "Ti -3.42 -1.97 0.00", "S -1.64 -2.91 1.36", "S -3.42 -3.96 -1.38"], "landing_from_above": ["Zn -0.01 0.01 1.62", "Ti -1.92 1.12 -0.22", "S -1.68 -0.97 -1.42", "S -1.68 2.87 1.38", "S -3.54 2.04 -1.49", "Ti 0.02 -2.20 -0.23", "S 1.65 -2.89 1.37", "S -0.01 -4.07 -1.49", "Ti 1.91 1.09 -0.24", "S 3.33 0.02 1.37", "S 1.69 -0.98 -1.43", "Ti -0.01 3.94 -0.03", "S 1.68 2.86 1.37", "S 0.00 1.94 -1.42", "S -1.73 4.94 -1.39", "Ti 3.42 -1.98 -0.01", "S 3.42 -3.96 -1.39", "S 5.13 -0.98 -1.39", "S 3.53 2.04 -1.48", "S 1.72 4.93 -1.38", "S -3.33 0.01 1.37", "S -5.14 -0.97 -1.39", "Ti -3.41 -1.96 -0.05", "S -1.64 -2.89 1.36", "S -3.41 -3.96 -1.39"], "landing_from_below": ["Zn 0.00 0.00 -2.35", "Ti -2.04 1.18 -0.21", "S -1.74 -1.01 -1.44", "S -1.69 2.88 1.34", "S -3.58 2.07 -1.52", "Ti 0.00 -2.35 -0.21", "S 1.65 -2.90 1.34", "S 0.00 -4.13 -1.52", "Ti 2.04 1.18 -0.21", "S 3.33 0.02 1.34", "S 1.74 -1.00 -1.43", "Ti 0.00 4.09 0.05", "S 1.68 2.88 1.34", "S 0.00 2.01 -1.44", "S -1.71 4.95 -1.39", "Ti 3.54 -2.05 0.05", "S 3.44 -3.96 -1.38", "S 5.15 -1.00 -1.38", "S 3.58 2.07 -1.52", "S 1.71 4.95 -1.39", "S -3.33 0.02 1.34", "S -5.14 -1.00 -1.39", "Ti -3.54 -2.04 0.05", "S -1.65 -2.90 1.34", "S -3.43 -3.96 -1.39"], "top_of_the_path": ["Zn 0.00 0.00 -0.22", "Ti -2.16 1.25 -0.20", "S -1.72 -0.99 -1.37", "S -1.73 2.91 1.36", "S -3.66 2.11 -1.56", "Ti 0.00 -2.49 -0.19", "S 1.66 -2.96 1.37", "S 0.00 -4.22 -1.56", "Ti 2.16 1.24 -0.19", "S 3.39 0.04 1.37", "S 1.73 -1.00 -1.37", "Ti 0.00 4.01 0.05", "S 1.73 2.91 1.37", "S 0.00 1.99 -1.37", "S -1.70 4.95 -1.39", "Ti 3.47 -2.00 0.05", "S 3.44 -3.95 -1.38", "S 5.14 -1.00 -1.38", "S 3.65 2.11 -1.56", "S 1.70 4.95 -1.38", "S -3.39 0.04 1.36", "S -5.14 -1.00 -1.38", "Ti -3.47 -2.00 0.05", "S -1.66 -2.96 1.36", "S -3.43 -3.95 -1.38"]}, "run_times": ["relaxation with r²SCAN+rVV10 in our DFT code (3 atoms): 6 s on 8 vCPUs (AMD EPYC).", "starting structures, relaxed by the learned potential PET-MAD-S 1.6 (47 atoms): 35 s on 4 vCPUs (AMD EPYC).", "r²SCAN+rVV10 relaxations in our DFT code, with searches for lower electronic states, 24 runs (47 to 48 atoms): 149 to 703 s each on 16 vCPUs (AMD EPYC, Intel Xeon).", "a search for resting places and paths, by the learned potential PET-MAD-S 1.6 (48 atoms): 529 s on 8 vCPUs (AMD EPYC).", "r²SCAN+rVV10 climbing elastic band in our DFT code, with a search for lower electronic states at its top, 5 runs (48 atoms): 677 to 3,522 s each on 16 vCPUs (Intel Xeon).", "single points in our DFT code, with searches for lower electronic states, by r²SCAN+rVV10, rev-vdW-DF2, RPBE, 5 runs (1 to 48 atoms): 23 to 1,727 s each on 16 vCPUs (AMD EPYC, Intel Xeon).", "HSE06+rVV10 single point in our DFT code, started from r²SCAN+rVV10's, with searches for lower electronic states, 3 runs (48 atoms): 31 to 73 s each on one H100.", "single points in our DFT code, with searches for lower electronic states, by r²SCAN+rVV10 (47 atoms): 291 s on 16 vCPUs (AMD EPYC 9755).", "HSE06+rVV10 single point in our DFT code, started from r²SCAN+rVV10's, with searches for lower electronic states, 2 runs (1 to 47 atoms): 18 to 37 s each on one H200.", "r²SCAN+rVV10 relaxation of the solid metal in our DFT code (2 atoms): 17 s on 8 vCPUs (AMD EPYC)."]}